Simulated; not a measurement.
{"property": "formation energy and charge levels of a defect in a 2D semiconductor or insulator", "host": "monolayer GeSe (puckered)", "formula": "GeSe", "defect": "an adatom of F", "symbol": "F_ad", "series": ["Adatoms on monolayer GeSe, with what is put in changing", "Monolayers with F as an adatom, with the host changing"], "method": "Plane-wave PAW DFT in our DFT code, on a free-standing monolayer that repeats only in its plane, with no symmetry and no vibrations. r²SCAN+rVV10 made 98 rough relaxations in a cell of 48 sites at one k-point, from different sites, remade bonds, random moves and net spins, and from the lowest neutral shapes among 120 relaxations in the learned potential PET-MAD and in another. r²SCAN+rVV10 relaxed the lowest few at each charge in the main cell of 100 sites at Γ, and HSE06, which has no dispersion here, relaxed the lowest few of those, and each charge's shape at the next. r²SCAN+rVV10 also tried HSE06's lowest. rev-vdW-DF2 relaxed only r²SCAN+rVV10's lowest, or failing that HSE06's. Each of these three functionals has its own lattice, which is held. Forces were brought under 0.025 eV/Å. The charges from −2 to +2 were tried. The screened hybrid is a single point on HSE06's structure. It is r²SCAN with a share of exact exchange that follows the sheet's calculated screening, from 8% at short range to 100% at long range. Spin–orbit coupling is only in the values that name it, which are single points with any moment along the normal. Each listed charge's lowest state in the main cell was tested by our DFT code's search for lower electronic states. A charged cell is corrected to a lone defect by our own form of the dielectric-slab correction (after Komsa and others, Phys. Rev. X 4, 031044), with r²SCAN+rVV10's static polarisabilities and the far atoms' potentials.", "lab_check_and_known_error": "This kind missed its lab check for levels, sites and ionisation energies, and passed it for the type of doping. The levels were measured by tunnelling in Mo and W dichalcogenides on substrates, while these sheets are free, and are themselves uncertain by 0.1 to 0.35 eV. With spin–orbit shifts added, HSE06's one-electron levels missed 21 measured depths by 0.30 eV on average (14% of the gap, against a mark of 10%), mostly by being shallower, and ordered 87% of clearly different pairs rightly. Its charge transition levels missed 12 by 0.29 eV (15%), the screened hybrid's by 0.27 (14%), and both ordered only 55% rightly. HSE06 had the measured type of doping in 24 of 26 cases, and the site, shape or spin in 10 of 14, some of them measured on thicker crystals, and two hosts' ionisation energies missed by 3% on average. Before doubtful measurements were set aside those were 25 of 29, 10 of 15 and, for three hosts, 6%. No formation energy was checked against a measurement. In r²SCAN+rVV10, and mostly in Mo and W dichalcogenides, a cell about twice as large moved formation energies and levels by 0.02 eV on average (under 1% of the mean energy or gap), though a shallow carrier's can move by 0.2. In that functional VASP repeated 49 formation energies to 0.02 eV on average (0.7% of their mean size), and 99 levels to under 0.01 eV (0.3% of the gap). In 59 cases from across this kind, a search with three times the starts found an HSE06 state that was over 0.1 eV lower (4% of a typical gap) at 10 of 195 charges, by up to 0.85 eV, though at none in a Mo or W dichalcogenide.", "definitions": "A defect counts as named while its guests stay near their sites and no other atom leaves its own by most of a bond. Other defects of the same atoms, such as swaps, weren't searched in full. Charge transition levels are thermodynamic, between the lowest shapes and spins found at each charge, and include the weakly screened energy of charging a sheet in vacuum. Of the band gaps, only the screened hybrid's and G₀W₀'s have that energy too, so a level just beyond another method's edge (a negative depth) can be inside a free sheet's gap. The screened hybrid's depths can be a few tenths of an eV too large, as its gap is mostly wider than G₀W₀'s and lacks spin–orbit coupling. A substrate or a dielectric would narrow the gap, and make donors and acceptors shallower. A carrier spreads over the cell if its mean weight on the outer half of the atoms is over 60% of that on all. A charge that is only such a carrier isn't counted, and a method that doesn't hold a charge has no value for its levels. A defect that is positive at mid-gap acts as a donor, and one that is negative as an acceptor, while a neutral one may still be a deep trap. There two charges are given where a level lies within 0.1 eV, and a neutral defect's spread carrier counts as given up. The screening length is 2π times the in-plane polarisability. One-electron levels are Kohn–Sham eigenvalues above that method's valence band, aligned by the far atoms with no charge correction. They're among the ten bands on either side of the last filled one, less those that spread over the cell. Without spin or spin–orbit coupling each holds two electrons. HSE06's solid reservoirs have r²SCAN+rVV10's cells, which are scaled to its own minimum unless they hold layers, chains or molecules. In a limit that is rich in one of the host's elements, the monolayer sets the other's, and no further compound is considered. A method in which the monolayer is unstable against its elements has no such limits. Heights count from the bent sheet, and nearest atoms are in Å from the defect's middle, with z along the normal. Moments are Hirshfeld's. A small v is a vacancy.", "notes": ["F_ad(0) ended with another shape in rev-vdW-DF2 than it started with.", "F_ad(-1) ended with another shape in rev-vdW-DF2 than it started with.", "At the charge +2, r²SCAN+rVV10 didn't hold a further hole at the defect.", "At the charge -2, r²SCAN+rVV10 didn't hold a further electron at the defect."], "host_values": {"lattice_constants_Å": {"HSE06": [3.798, 4.605], "r²SCAN+rVV10": [3.765, 4.633], "rev-vdW-DF2": [3.96, 4.285]}, "bonds_in_HSE06_Å": {"Ge–Se": [2.52, 2.57]}, "band_gap_eV": {"HSE06": 1.91, "screened hybrid": 2.65, "r²SCAN+rVV10": 1.61, "rev-vdW-DF2": 1.19, "r²SCAN+rVV10 with spin–orbit coupling": 1.57, "G₀W₀ from r²SCAN, on HSE06's structure": 2.65}, "valence_band_from_the_vacuum_eV": {"HSE06": -5.12, "screened hybrid": -5.51, "r²SCAN+rVV10": -4.99, "rev-vdW-DF2": -4.71, "r²SCAN+rVV10 with spin–orbit coupling": -4.97}, "static_screening_length_in_r²SCAN+rVV10_Å": 46.0, "carriers_trapped_by_the_perfect_sheet": {"about": "In the same cells and methods, the sheet with no defect was searched for a pair of holes or of electrons that traps itself, from joined atoms and broken bonds, and in HSE06 for a single carrier, from a few distortions. A positive depth means that they are lower trapped than in the band, and a negative one that the state is metastable. No barrier to trapping was calculated, and none of this was checked against a measurement.", "states": [{"carriers": "an electron", "structure_in_HSE06": "No bond is made or broken. The largest moment is 0.23 μB, on Ge.", "transition": "(0/-1)", "below_the_conduction_band_eV": {"HSE06": -0.34, "screened hybrid": 0.04}}, {"carriers": "two electrons", "structure_in_HSE06": "Of the host's atoms, these have drawn together: Ge–Ge from 3.94 to 2.61 Å, Ge–Se from 3.45 to 2.61 Å and Ge–Se from 3.45 to 2.74 Å. Of the host's atoms, these have drawn apart: Ge–Se from 2.57 to 3.12 Å, Ge–Se from 2.57 to 3.16 Å and Ge–Se from 2.57 to 3.47 Å. The sheet bends by 0.3 Å across the cell.", "transition": "(0/-2)", "below_the_conduction_band_eV": {"HSE06": -0.17, "screened hybrid": 0.22, "r²SCAN+rVV10": -0.33}}]}, "formation_energy_eV_per_formula_unit": {"HSE06": -0.36, "r²SCAN+rVV10": -0.17, "rev-vdW-DF2": -0.29}}, "formation_energy_when_neutral_eV": {"caution": "Some of these results are doubtful; see the notes after them.", "from F₂ gas": {"HSE06": -2.31, "r²SCAN+rVV10": -2.55, "rev-vdW-DF2": -2.72}, "notes_on_the_results": {"caution": ["In rev-vdW-DF2 a carrier spreads over the cell, unlike in HSE06."]}}, "energy_released_as_the_free_neutral_atom_joins_the_sheet_eV": {"HSE06": 3.09, "r²SCAN+rVV10": 3.41, "rev-vdW-DF2": 3.9}, "charge_with_the_Fermi_level_at_mid_gap": {"HSE06": "-1", "screened hybrid": "-1", "r²SCAN+rVV10": "-1", "rev-vdW-DF2": "-1"}, "charges_stable_within_the_gap": {"HSE06": [1, -1], "screened hybrid": [1, -1]}, "charge_transition_levels": [{"transition": "(+1/0)", "caution": "Some of these results are doubtful; see the notes after them.", "from_the_vacuum_eV": {"HSE06": -4.25, "screened hybrid": -4.38, "r²SCAN+rVV10": -4.43, "rev-vdW-DF2": -4.91, "r²SCAN+rVV10 with spin–orbit coupling": -4.43}, "above_the_valence_band_eV": {"HSE06": 0.87, "screened hybrid": 1.14, "r²SCAN+rVV10": 0.56, "rev-vdW-DF2": -0.2, "r²SCAN+rVV10 with spin–orbit coupling": 0.54}, "below_the_conduction_band_eV": {"HSE06": 1.04, "screened hybrid": 1.52, "r²SCAN+rVV10": 1.05, "rev-vdW-DF2": 1.38, "r²SCAN+rVV10 with spin–orbit coupling": 1.03}, "notes_on_the_results": {"caution": ["In rev-vdW-DF2 a carrier spreads over the cell, unlike in HSE06. In HSE06 the charge 0 is never the lowest (negative U)."]}}, {"transition": "(0/-1)", "caution": "Some of these results are doubtful; see the notes after them.", "from_the_vacuum_eV": {"HSE06": -4.58, "screened hybrid": -4.58, "r²SCAN+rVV10": -4.52, "rev-vdW-DF2": -4.37, "r²SCAN+rVV10 with spin–orbit coupling": -4.52}, "above_the_valence_band_eV": {"HSE06": 0.54, "screened hybrid": 0.94, "r²SCAN+rVV10": 0.47, "rev-vdW-DF2": 0.34, "r²SCAN+rVV10 with spin–orbit coupling": 0.45}, "below_the_conduction_band_eV": {"HSE06": 1.37, "screened hybrid": 1.72, "r²SCAN+rVV10": 1.14, "rev-vdW-DF2": 0.85, "r²SCAN+rVV10 with spin–orbit coupling": 1.11}, "notes_on_the_results": {"caution": ["In rev-vdW-DF2 a carrier spreads over the cell, unlike in HSE06. In HSE06 the charge 0 is never the lowest (negative U)."]}}, {"transition": "(+1/-1)", "from_the_vacuum_eV": {"HSE06": -4.41, "screened hybrid": -4.48, "r²SCAN+rVV10": -4.47, "rev-vdW-DF2": -4.64, "r²SCAN+rVV10 with spin–orbit coupling": -4.47}, "above_the_valence_band_eV": {"HSE06": 0.7, "screened hybrid": 1.04, "r²SCAN+rVV10": 0.52, "rev-vdW-DF2": 0.07, "r²SCAN+rVV10 with spin–orbit coupling": 0.5}, "below_the_conduction_band_eV": {"HSE06": 1.2, "screened hybrid": 1.62, "r²SCAN+rVV10": 1.09, "rev-vdW-DF2": 1.12, "r²SCAN+rVV10 with spin–orbit coupling": 1.07}}], "agreement_of_the_methods": "HSE06, r²SCAN+rVV10 and rev-vdW-DF2 agree on the sign of the formation energy from the elements, and span 0.41 eV, or 15% of the largest. HSE06, screened hybrid, r²SCAN+rVV10 and rev-vdW-DF2 agree on its charge at mid-gap. From the vacuum, the 4 functionals' (+1/0) levels span 0.66 eV, or 35% of HSE06's gap. From the vacuum, the 4 functionals' (0/-1) levels span 0.21 eV, or 11% of HSE06's gap. From the vacuum, the 4 functionals' (+1/-1) levels span 0.23 eV, or 12% of HSE06's gap.", "states": [{"charge": 1, "method": "HSE06", "net_spin_μB": 0, "structure": "One F lies 1.07 Å beyond the sheet's outer plane of atoms, in line with a site of Se on the sheet's far side along the normal, with 1 Ge at 1.73 Å.", "Bader_charges_e": ["F -0.73"], "one_electron_levels_in_the_gap_eV": {"HSE06": ["1.78: empty, 59% on Ge, 41% on Se"], "r²SCAN+rVV10 with spin–orbit coupling": ["1.38 (×2): empty"]}, "charge_correction_eV": 0.56, "nearest_atoms": ["F 0.00 0.00 2.37", "Ge 0.00 -1.03 0.98", "Se 1.95 -2.34 1.20", "Se -1.95 -2.34 1.20", "Se 1.91 2.40 1.26", "Se -1.92 2.40 1.26", "Se 0.00 0.13 -1.07"]}, {"charge": 0, "method": "HSE06", "net_spin_μB": 1, "structure": "One F lies 1.78 Å beyond the sheet's outer plane of atoms, in line with a site of Ge along the normal, with 1 Ge at 1.78 Å.", "largest_moments_μB": ["Se 0.29", "Ge 0.25", "Se 0.08", "Se 0.08", "F 0.08"], "Bader_charges_e": ["F -0.74"], "one_electron_levels_in_the_gap_eV": {"HSE06": ["0.14: up, filled, 61% on Se, 36% on Ge", "1.01: down, empty, 57% on Se, 37% on Ge, 6% on F"], "r²SCAN+rVV10 with spin–orbit coupling": ["0.14: filled", "0.58: empty"]}, "nearest_atoms": ["F 0.00 0.00 3.02", "Ge 0.00 -0.32 1.28", "Se 1.92 -1.93 1.25", "Se -1.92 -1.93 1.25", "Se 1.87 2.59 1.02", "Se -1.88 2.59 1.02"], "next_states_found": [{"higher_by_eV": {"HSE06": 0.05}, "net_spin_μB": 1, "structure": "One F lies 2.27 Å beyond the sheet's outer plane of atoms, leaning from its nearest atom, with 1 Ge at 1.78 Å. Of the host's atoms, these have drawn apart: Ge–Se from 2.52 to 3.42 Å. The sheet bends by 0.3 Å across the cell."}, {"higher_by_eV": {"HSE06": 0.11}, "net_spin_μB": 1, "structure": "One F lies 0.82 Å beyond the sheet's outer plane of atoms, in line with a site of Se on the sheet's far side along the normal, with 1 Ge at 1.75 Å."}]}, {"charge": -1, "method": "HSE06", "net_spin_μB": 0, "structure": "One F lies 2.29 Å beyond the sheet's outer plane of atoms, leaning from its nearest atom, with 1 Ge at 1.79 Å. Of the host's atoms, these have drawn apart: Ge–Se from 2.52 to 3.40 Å. The sheet bends by 0.2 Å across the cell.", "Bader_charges_e": ["F -0.77"], "one_electron_levels_in_the_gap_eV": {"HSE06": [], "r²SCAN+rVV10 with spin–orbit coupling": []}, "charge_correction_eV": 0.66, "nearest_atoms": ["F 0.00 0.00 3.72", "Ge 0.00 0.53 2.01", "Se 1.96 -1.14 1.42", "Se -1.96 -1.14 1.42", "Ge 3.79 0.65 1.39", "Ge -3.79 0.65 1.39", "Ge 0.00 -3.85 1.37"]}], "lowest_neutral_shapes_of_the_search": [{"method": "r²SCAN+rVV10, roughly, in the small cell", "above_the_lowest_eV": 0.0, "net_spin_μB": 1, "structure": "One F lies 1.76 Å beyond the sheet's outer plane of atoms, in line with a site of Ge along the normal, with 1 Ge at 1.77 Å."}, {"method": "r²SCAN+rVV10, roughly, in the small cell", "above_the_lowest_eV": 0.39, "net_spin_μB": 1, "structure": "One Ge lies 1.39 Å outwards and 1.14 Å sideways from a site of Ge, with 1 F at 1.77 Å and 2 Se at 2.58 Å. From it, that site's other neighbours are 1 Se at 4.47 Å. One F lies 0.98 Å outwards and 0.58 Å sideways from a site of Ge, with 1 Ge at 1.77 Å."}, {"method": "r²SCAN+rVV10, roughly, in the small cell", "above_the_lowest_eV": 0.56, "net_spin_μB": 1, "structure": "One F lies 0.89 Å beyond the sheet's outer plane of atoms, leaning from its nearest atom, with 1 Ge at 1.79 Å. Of the host's atoms, these have drawn together: Ge–Se from 3.46 to 2.59 Å. Of the host's atoms, these have drawn apart: Ge–Se from 2.56 to 4.07 Å. The sheet bends by 0.2 Å across the cell."}, {"method": "r²SCAN+rVV10, roughly, in the small cell", "above_the_lowest_eV": 1.48, "net_spin_μB": 1, "structure": "One F lies 1.84 Å beyond the sheet's outer plane of atoms, in line with a site of Se along the normal, with 1 Se at 2.03 Å."}], "run_times": ["r²SCAN+rVV10 single point in our DFT code (48 atoms): 20 s on 4 vCPUs (AMD EPYC).", "r²SCAN+rVV10 rough relaxations of the search, up to eight in turn, in our DFT code, 18 runs (49 atoms): 353 to 14,914 s each on 4 vCPUs (AMD EPYC, Intel Xeon).", "relaxations with a learned potential, and not DFT (49 atoms): 13 s on one shared H100.", "relaxations with the learned potential PET-MAD, and not DFT (49 atoms): 113 s on 16 vCPUs (AMD EPYC).", "r²SCAN+rVV10 single point in our DFT code, 5 runs (100 to 101 atoms): 53 to 383 s each on 16 vCPUs (AMD EPYC, Intel Xeon).", "r²SCAN+rVV10 relaxation in our DFT code, 9 runs (101 atoms): 108 to 738 s each on 16 vCPUs (AMD EPYC, Intel Xeon, Intel Xeon 6975P-C).", "HSE06 single point in our DFT code (100 atoms): 16 s on one H200.", "HSE06 relaxation in our DFT code, 4 runs (101 atoms): 426 to 1,868 s each on 16 vCPUs (AMD EPYC, AMD EPYC 9755, Intel Xeon, Intel Xeon 6975P-C).", "HSE06 relaxation in our DFT code, 5 runs (101 atoms): 21 to 32 s each on one H100.", "HSE06 search for a lower electronic state in our DFT code, 4 runs (101 atoms): 45 to 69 s each on one H100.", "r²SCAN+rVV10 search for a lower electronic state in our DFT code, 4 runs (101 atoms): 177 to 504 s each on 16 vCPUs (AMD EPYC, Intel Xeon).", "screened hybrid single point in our DFT code (100 atoms): 41 s on one H200.", "screened hybrid single point with a search for a lower electronic state in our DFT code, 3 runs (101 atoms): 60 to 142 s each on one H100.", "rev-vdW-DF2 single point in our DFT code (100 atoms): 39 s on 16 vCPUs (AMD EPYC).", "rev-vdW-DF2 relaxation with a search for a lower electronic state in our DFT code, 3 runs (101 atoms): 178 to 523 s each on 16 vCPUs (Intel Xeon).", "r²SCAN+rVV10 spin–orbit single point in our DFT code (100 atoms): 13 s on one H200.", "r²SCAN+rVV10 spin–orbit single point with a search for a lower electronic state in our DFT code, 3 runs (101 atoms): 15 to 47 s each on one H100."]}